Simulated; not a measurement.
{"formula": "FeNi2Au", "space_group": "Pmmm", "property": "relaxed structure and formation energy", "method": {"name": "r²SCAN", "program": "our DFT code", "known_error": "On magnetic metals in our tests, it missed measured formation enthalpies by 0.08 eV per atom and volumes by 2% on average. Its competing phases and elements may have used any of our builds. Put on one zero, their energies agreed within 0.13 meV per atom in nine of ten, but about one magnetic run in fifty ended in another state."}, "notes": ["A learned potential took the relaxation's first steps, and DFT finished it. No distortion of lower symmetry was looked for, except any that an order of spins or orbitals brings, so the crystal may be unstable against one.", "The values with spin–orbit coupling rest on a further run, with no atom moved and the spins started along c. All the others leave it out. In our tests on six compounds, our DFT code and VASP differed by 0.01 eV per atom on average in the coupling's effect on the formation energy.", "The hull is built from a list of measured and predicted phases of these elements, in the same method. Most of those were relaxed by a learned potential and then loosely by DFT, which in a few left the potential's cell as it was.", "In our tests the cohesive energies of 22 transition metals missed by 0.4 eV per atom on average, and a compound carries its elements' errors in proportion.", "The states at the Fermi level are averaged over about 0.1 eV.", "The formation energy is relative to ferromagnetic bcc Fe, ferromagnetic fcc Ni and fcc Au.", "Our list of phases has no other structure of this formula, so none was compared.", "r²SCAN puts the magnetic metals Cr, Fe and Co too low in energy beside many of their compounds, so one that has been made can seem unstable, most of all where that element is among its competing phases. In our tests, the formation energies of CoSb, Co₂P, Zr₂Co, HfCo₂, FeGe, FeSi and Cr₃Si lay about 0.1 to 0.2 eV per atom above measured ones, but those of Pt's alloys with Cr or Fe (CrPt₃, FePt, FePt₃ and Fe₃Pt) lay about as far below.", "r²SCAN can give a metal moments that are too large, or that the real one lacks, and can choose the wrong order."], "structure": {"cell": {"a": 2.756, "b": 3.228, "c": 5.723}, "sites": [["Fe", "1a", 0, 0, 0], ["Ni", "2t", 0.5, 0.5, 0.2178], ["Au", "1c", 0, 0, 0.5]], "relaxed_in": "r²SCAN", "before_relaxation": {"source": "a calculated one from the Alexandria database", "space_group": "Pmmm", "cell": {"a": 2.796, "b": 3.253, "c": 5.734}, "sites": [["Fe", "1a", 0, 0, 0], ["Ni", "2t", 0.5, 0.5, 0.2177], ["Au", "1c", 0, 0, 0.5]]}}, "values": {"formation_energy_eV_per_atom": -0.013, "energy_above_hull_meV_per_atom": 78, "cohesive_energy_eV_per_atom": 4.36, "band_gap_eV": 0.0, "states_at_fermi_level_per_eV_per_atom": 0.48, "unenhanced_sommerfeld_coefficient_mJ_per_K2_per_mol_of_atoms": 1.13, "density_g_per_cm3": 12.07, "volume_Å3_per_atom": 12.73, "magnetic_order": "ferromagnetic", "kind_of_order_is_decided_in_this_method": true, "net_moment_μB_per_formula_unit": 4.53, "formation_energy_with_spin_orbit_eV_per_atom": -0.024, "band_gap_with_spin_orbit_eV": 0.0, "states_at_fermi_level_with_spin_orbit_per_eV_per_atom": 0.51, "dimensions_of_bonding": 3, "is_polar": false, "nearest_neighbours_Å": {"Fe–Ni": 2.46, "Ni–Au": 2.67}, "neighbours": {"Fe": "8 Ni at 2.46 Å, 2 Fe at 2.76 Å and 2 Au at 2.86 Å", "Ni": "4 Fe at 2.46 Å, 3 Ni (1 at 2.49 and 2 at 2.76 Å) and 4 Au at 2.67 Å", "Au": "8 Ni at 2.67 Å, 2 Au at 2.76 Å and 2 Fe at 2.86 Å"}, "lowest_mixture_of_other_formulas": [{"formula": "FeNi3", "space_group": "Pm-3m", "share_of_atoms": 0.5, "formation_energy_eV_per_atom": -0.13, "structure_is_from": "the Materials Project"}, {"formula": "FeNi", "space_group": "P4/mmm", "share_of_atoms": 0.25, "formation_energy_eV_per_atom": -0.105, "structure_is_from": "the Materials Project"}, {"formula": "Au", "share_of_atoms": 0.25}], "energy_above_that_mixture_meV_per_atom": 78}, "run_times": {"relaxation_and_ground_state": ["The learned potential PET-OMat, first guess at the structure, which DFT may not use (4 atoms): 9 s on 4 vCPUs (AMD EPYC).", "Our DFT code, r²SCAN single point, 14 runs: from 6 s (4 atoms, 180 k-points, spin-polarised) to 22 s (8 atoms, 432 k-points, spin-polarised, light settings) on 4 vCPUs, summing to 3.5 min.", "Our DFT code, r²SCAN single point, 5 runs (spin-polarised): from 16 s (16 atoms, 216 k-points, light settings) to 77 s (16 atoms, 1,020 k-points) on 16 vCPUs, summing to 2.4 min.", "Our DFT code, r²SCAN relaxation, 7 runs (spin-polarised): from 14 s (4 atoms, 720 k-points, 6 steps) to 67 s (8 atoms, 858 k-points, 12 steps) on 16 vCPUs (AMD EPYC), summing to 3.7 min.", "Our DFT code, r²SCAN single point with band energies (4 atoms, 4,080 k-points, bands at 632 k-points, spin-polarised): 19 s on 16 vCPUs (AMD EPYC).", "Our DFT code, r²SCAN single point with density of states (4 atoms, 3,150 k-points, spin-polarised): 19 s on 16 vCPUs (AMD EPYC).", "Our DFT code, r²SCAN+SOC single point with density of states (4 atoms, 3,150 k-points): 38 s on 16 vCPUs (AMD EPYC).", "Together these used 2.2 vCPU-hours."]}}